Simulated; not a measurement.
{"formula": "TaPdAl", "space_group": "I4mm", "property": "orbital make-up of the electronic states", "method": {"name": "r²SCAN, with Löwdin's projections of the states", "program": "our DFT code", "known_error": "In our tests on 61 crystals, our DFT code and VASP agreed within 0.05 eV on a centre and 1 point on a share nine times in ten, but another choice of orbitals often changes a share by 10 to 60% of itself, and typically moves a centre by 0.1 eV, or by 0.3 for an early metal's d and 0.7 for a metal's p."}, "notes": ["Our DFT code projects the states on free atoms' orbitals, made orthogonal by Löwdin's method, and our own script averages over energy, so counts and shares are approximate.", "A shell's centre is the mean energy of the middle 80% of its filled states, over all its element's atoms, and its marks are the means around their 10% and 90% points. Its count includes its share of the bonds, so a formally empty shell has one too.", "Energies are from the Fermi level, and states are counted down to −12 eV, or −17 for Ta 5d and Al 3p. A shell may have gaps between its marks, so its centre is a mean and needn't be a level. Weight in a distant band can pull a mark far out, and the centre too.", "Densities of states are of both spins, and are converged to about 5%, except beside narrow peaks and in dips. Those at the Fermi level are averaged over about 0.1 eV, so beside a steep edge they take in its tail.", "The rest of the states lies in shells that aren't named, such as most elements' outer s, or in no orbital, as between the atoms. Most metals' empty p shells aren't projected on, so their neighbours' counts and shares take in part of that weight.", "These states are calculated without spin–orbit coupling, which would split Ta 5d."], "structure": {"cell": {"a": 2.88, "c": 11.15}, "sites": [["Ta", "2a", 0, 0, 0], ["Pd", "2a", 0, 0, 0.316], ["Al", "2a", 0, 0, 0.6726]], "relaxed_in": "r²SCAN", "starting_structure": "a calculated one from the Alexandria database"}, "values": {"filled_shells": {"Ta 5d": {"electrons_per_atom": 4.1, "centre_eV": -2.36, "lower_mark_eV": -5.3, "upper_mark_eV": -0.7}, "Pd 4d": {"electrons_per_atom": 9.3, "centre_eV": -4.08, "lower_mark_eV": -5.7, "upper_mark_eV": -2.2}, "Al 3p": {"electrons_per_atom": 2.2, "centre_eV": -4.03, "lower_mark_eV": -7.6, "upper_mark_eV": -1.2}}, "states_at_the_fermi_level_per_eV_per_atom": 0.35, "mean_states_per_eV_per_atom_in_ranges_from_the_fermi_level": {"−1.5 to 0 eV": 0.57, "−0.3 to 0 eV": 0.3, "0 to 0.3 eV": 0.34, "0 to 1.5 eV": 0.43}, "shares_at_the_fermi_level_percent": {"Ta 5d": 43, "Pd 4d": 28, "Al 3p": 12, "the rest": 17}, "states_at_the_fermi_level_per_eV_per_atom_of_its_element": {"Ta 5d": 0.46, "Pd 4d": 0.29, "Al 3p": 0.13}}, "ground_state": {"method": "r²SCAN", "program": "our DFT code", "energy_above_hull_meV_per_atom": 64, "magnetic_order": "none"}, "notes_on_the_results": {"notes": ["Within 1.5 eV of the Fermi level the density of states, per eV and atom and averaged over about 0.1 eV, is highest (0.98) at −1.25 eV. Within 1.5 eV of the Fermi level it is lowest (0.23) at −0.30 eV."]}, "run_times": {"this_property": ["Our DFT code, r²SCAN single point with density of states (3 atoms, 13×13×13 k-mesh, 23×23×23 k-mesh for the density of states): 40 s on 4 vCPUs (AMD EPYC)."]}}